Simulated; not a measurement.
{"formula": "KAg5Cl6", "space_group": "C2/m", "property": "band gap", "method": {"name": "HSE06, without phonons or spin–orbit coupling, but for the values that name the coupling", "program": "dft", "known_error": "In our tests on 80 compounds of Cu or Ag, HSE06 missed the measured gap by 0.35 eV on average, and was usually too narrow."}, "notes": ["Coordinates of k are in the reciprocal axes of the conventional cell."], "structure": {"cell": {"a": 6.936, "b": 11.997, "c": 6.911, "beta": 109.2}, "sites": [["K", "2a", 0, 0, 0], ["Ag", "2d", 0, 0.5, 0.5], ["Ag", "4g", 0, 0.3317, 0], ["Ag", "4h", 0, 0.1614, 0.5], ["Cl", "4i", 0.2615, 0, 0.7275], ["Cl", "8j", 0.2278, 0.3212, 0.7455]], "relaxed_in": "r²SCAN", "starting_structure": "a calculated one from the Alexandria database"}, "values": {"band_gap_eV": 2.95, "gap_type": "indirect, but nearly direct", "valence_top_at": "zone-boundary point k = (0, 1, 0)", "conduction_bottom_at": "Γ", "least_direct_gap_eV": 2.97, "least_direct_gap_at": "Γ", "band_gap_with_spin_orbit_eV": 2.92}, "ground_state": {"method": "r²SCAN", "program": "dft", "energy_above_hull_meV_per_atom": 12, "band_gap_eV": 2.0, "magnetic_order": "none"}, "notes_on_the_results": {"notes": ["The gap with spin–orbit coupling is HSE06's, less the 0.03 eV that the coupling takes from the gap in r²SCAN on this structure."]}, "run_times": {"this_property": ["HSE06 single point with band energies (12 atoms, 36 k-points, bands at 4 k-points): 36 s on 16 vCPUs (Intel Xeon).", "r²SCAN+SOC single point with band energies (12 atoms, 36 k-points, with a search for the band edges over many further k-points): 15 s on 16 vCPUs (Intel Xeon).", "Together these used 14 vCPU-minutes.", "Of these, the runs added for a study of the band edges with spin–orbit coupling (methods run: r²SCAN+SOC) used 4.0 vCPU-minutes.", "A calculation may also rest on runs that weren't added for it."]}}